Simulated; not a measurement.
{"material": "amorphous Sc₂O₃ on monolayer MoS₂", "family": "amorphous insulators on monolayer channels", "design": {"channel": "MoS2", "host": "Sc", "guest": null, "share": 0.2, "nitrogen": 0}, "what": "one periodic stack of amorphous Sc₂O₃ and monolayer MoS₂, with two interfaces", "formula": "Mo12Sc46H8O73S24", "method": "A stack is periodic, with one perfect trigonal prismatic sheet of 12 formula units between the two faces of a film of the insulator. The film was melted and quenched alone by the learned potential PET-MAD, with every mass set to 25 u, and four hydrogens on each face, which extra anions balance (two H₂O in an oxide). Restraints kept it within 21 Å, the anions apart, and each hydrogen on an anion near its face. That potential, with D3's dispersion, laid the sheet on the film and set the stack's height. Then r²SCAN+rVV10 relaxed its atoms for up to about eight steps at Γ, and r²SCAN at one other k-point lined up the sheet and the film's middle by the potentials at their atoms. The insulator's edges are medians over 6 cells of the glass alone, which PET-MAD quenched and r²SCAN relaxed. They are from PBE0 with 1/ε∞ of exact exchange, in one snapshot of PET-MAD's zero-point and 300 K vibrations. The sheet is cut from the 2H crystal, as r²SCAN+rVV10 relaxes that. Its edges are the free sheet's in HSE06, each moved as spin–orbit coupling moves r²SCAN's. The code is our DFT code, but for the crystal, the spin–orbit shifts and the glass's ε∞, which are VASP's.", "check_against_measurements": {"summary": "This method failed its check, against 20 barriers for holes by photoemission on MoS₂ and WS₂ of one or more layers. A change of insulator was 1.31 eV off (root mean square), where 0.5 was allowed and predicting no change gives 1.28. The values were 1.0 eV off, and the worst, one each of TiO₂ and ZnO, 2.5 eV. Three changes of channel on silica were 0.95 eV off, against 0.57. Six conduction edges by internal photoemission were from 0.4 eV too low to 1.4 eV too high. These figures are from before hydrogen was tethered to the anions in the melt. The channel's gap, which the barrier for electrons subtracts, is unchecked, as are the density, the permittivity and the bonds.", "properties": {}}, "caveats": ["The barriers rest on the dipoles of the film's faces, which the potential and the assumed amount of hydrogen set, and the standard errors leave that out. The potential feels no long-range field, and nothing keeps a film unpolarised. So a stack's barriers are for the film's middle, between faces whose own can differ by 2 eV. An insulator that is grown on a sheet may meet it quite differently, and its screening of the sheet's gap isn't included.", "A stack has a gap if r²SCAN gives it over 0.3 eV at its one k-point. The others are averaged in, and the mean is unsound if they are the majority.", "By our own rule, a cell is partly crystallised if its cations' strongest Bragg peak is over half a perfect crystal's. Glassy ones have 0.15 to 0.4 of it, and some lie between.", "The hybrid's gaps of these glasses can miss those of real films by about 2 eV either way. Silica's is 9.9 eV against a measured 8.9 (Afanas'ev and Stesmans, 2000).", "The quick quench leaves defects in some films, such as molecules of water, or silicon with under four anions."], "this_stack": {"electron_barrier_ev": 2.168, "hole_barrier_ev": 1.521, "r2scan_gap_at_one_k_point_ev": 2.041}, "mean_of_all_stacks": {"electron_barrier_ev": 2.742, "hole_barrier_ev": 0.947, "percent_with_a_gap": 100.0}, "partly_crystallised": false, "strongest_bragg_peak_of_the_cations": 0.343, "closest_pair_across_without_hydrogen": {"atoms": "S–O", "angstrom": 2.92}, "hydrogens_on_no_anion": 0, "oxygens_with_two_or_more_hydrogens": 0, "quench_ps": 14.7, "structure_from_learned_potential": {"lattice_angstrom": [[11.0, 0.0, 0.0], [-5.5, 9.526, 0.0], [0.0, 0.0, 22.544]], "sites_fractional": [["Mo", 0.1567, 0.6364, 0.0616], ["S", 0.8236, 0.3034, 0.9912], ["S", 0.8224, 0.3018, 0.1286], ["Mo", 0.3234, 0.9704, 0.0612], ["S", 0.9911, 0.6376, 0.9923], ["S", 0.9896, 0.636, 0.1303], ["Mo", 0.154, 0.1338, 0.061], ["S", 0.8236, 0.8033, 0.993], ["S", 0.8254, 0.8055, 0.1312], ["Mo", 0.3238, 0.4719, 0.0622], ["S", 0.9896, 0.136, 0.9917], ["S", 0.9901, 0.1375, 0.1302], ["Mo", 0.4923, 0.8052, 0.0629], ["S", 0.1588, 0.4713, 0.9922], ["S", 0.1551, 0.4695, 0.1307], ["Mo", 0.4909, 0.3016, 0.0611], ["S", 0.1563, 0.9691, 0.9922], ["S", 0.1569, 0.9702, 0.1303], ["Mo", 0.658, 0.6378, 0.0628], ["S", 0.3223, 0.3044, 0.9941], ["S", 0.3229, 0.3005, 0.1284], ["Mo", 0.8242, 0.9709, 0.0614], ["S", 0.4929, 0.6398, 0.9951], ["S", 0.4906, 0.6371, 0.132], ["Mo", 0.6561, 0.1355, 0.0603], ["S", 0.3253, 0.8033, 0.9936], ["S", 0.3229, 0.8039, 0.1306], ["Mo", 0.8235, 0.4697, 0.0608], ["S", 0.4892, 0.1358, 0.9915], ["S", 0.4907, 0.1354, 0.1299], ["Mo", 0.9908, 0.8038, 0.0617], ["S", 0.6563, 0.4714, 0.9925], ["S", 0.6567, 0.4681, 0.1304], ["Mo", 0.9903, 0.3027, 0.0606], ["S", 0.6567, 0.9687, 0.9924], ["S", 0.6594, 0.9731, 0.1305], ["O", 0.4644, 0.6839, 0.2812], ["O", 0.9515, 0.075, 0.4371], ["Sc", 0.5271, 0.0719, 0.4285], ["O", 0.5242, 0.2711, 0.2607], ["O", 0.8065, 0.3542, 0.4739], ["Sc", 0.8184, 0.1831, 0.3014], ["O", 0.8058, 0.8648, 0.7459], ["Sc", 0.2476, 0.945, 0.5403], ["Sc", 0.0349, 0.5222, 0.3786], ["O", 0.9218, 0.3976, 0.7852], ["O", 0.1372, 0.0796, 0.7183], ["Sc", 0.9091, 0.2428, 0.4515], ["Sc", 0.742, 0.9137, 0.4416], ["O", 0.6979, 0.5661, 0.2751], ["Sc", 0.6569, 0.9763, 0.5595], ["O", 0.6252, 0.0268, 0.2705], ["Sc", 0.8075, 0.6925, 0.3458], ["O", 0.369, 0.9255, 0.481], ["O", 0.5931, 0.2094, 0.8247], ["O", 0.081, 0.2034, 0.8214], ["O", 0.168, 0.7129, 0.7106], ["O", 0.2091, 0.5199, 0.7789], ["Sc", 0.7387, 0.4023, 0.2838], ["Sc", 0.6635, 0.4964, 0.6344], ["O", 0.617, 0.3112, 0.5805], ["O", 0.355, 0.5783, 0.4162], ["Sc", 0.4607, 0.6208, 0.5758], ["Sc", 0.2454, 0.2257, 0.6539], ["Sc", 0.483, 0.1585, 0.6404], ["O", 0.8213, 0.516, 0.6947], ["O", 0.2, 0.7258, 0.3954], ["O", 0.1602, 0.5384, 0.3111], ["O", 0.1915, 0.7773, 0.5951], ["O", 0.3185, 0.8789, 0.2722], ["O", 0.2795, 0.0124, 0.8034], ["Sc", 0.337, 0.5116, 0.718], ["O", 0.5637, 0.7897, 0.5067], ["O", 0.4184, 0.6771, 0.6543], ["O", 0.3584, 0.3592, 0.7591], ["O", 0.3159, 0.1274, 0.5835], ["O", 0.5076, 0.9914, 0.6035], ["O", 0.8601, 0.3474, 0.2536], ["Sc", 0.3903, 0.7556, 0.4557], ["O", 0.8538, 0.5237, 0.3565], ["O", 0.494, 0.8753, 0.3799], ["Sc", 0.6378, 0.8684, 0.3118], ["O", 0.7971, 0.1848, 0.5943], ["O", 0.4068, 0.285, 0.865], ["Sc", 0.0406, 0.3038, 0.7646], ["O", 0.655, 0.2243, 0.3558], ["O", 0.0566, 0.7687, 0.4933], ["O", 0.2941, 0.6274, 0.5296], ["Sc", 0.4486, 0.3307, 0.5434], ["O", 0.7007, 0.0661, 0.4744], ["Sc", 0.0038, 0.6468, 0.6492], ["O", 0.5128, 0.2381, 0.4619], ["O", 0.6485, 0.6336, 0.6807], ["O", 0.0511, 0.1081, 0.6069], ["Sc", 0.228, 0.4337, 0.4913], ["O", 0.1632, 0.3508, 0.6795], ["Sc", 0.3182, 0.7262, 0.3253], ["Sc", 0.0721, 0.6025, 0.7894], ["Sc", 0.4998, 0.482, 0.8234], ["Sc", 0.4648, 0.0311, 0.778], ["O", 0.5374, 0.9242, 0.7217], ["O", 0.6907, 0.5159, 0.799], ["O", 0.1859, 0.6732, 0.8646], ["Sc", 0.0123, 0.2764, 0.6144], ["Sc", 0.1397, 0.3418, 0.3102], ["Sc", 0.8168, 0.6854, 0.7454], ["Sc", 0.355, 0.8286, 0.6598], ["O", 0.7267, 0.5837, 0.4423], ["O", 0.4911, 0.6488, 0.7745], ["O", 0.8229, 0.8591, 0.2855], ["O", 0.0147, 0.4674, 0.5968], ["O", 0.3173, 0.4113, 0.573], ["O", 0.6016, 0.5549, 0.5541], ["O", 0.3586, 0.0513, 0.3721], ["Sc", 0.4937, 0.43, 0.2789], ["O", 0.6267, 0.205, 0.7083], ["O", 0.5074, 0.4069, 0.3664], ["O", 0.9765, 0.8104, 0.6727], ["O", 0.7847, 0.0199, 0.3606], ["O", 0.8479, 0.8797, 0.5149], ["Sc", 0.7085, 0.087, 0.678], ["Sc", 0.808, 0.3632, 0.5609], ["O", 0.3448, 0.9956, 0.6937], ["Sc", 0.6141, 0.7864, 0.7101], ["Sc", 0.9837, 0.0408, 0.3469], ["O", 0.4593, 0.3356, 0.6516], ["O", 0.3704, 0.3725, 0.4677], ["O", 0.9064, 0.1626, 0.7002], ["Sc", 0.1488, 0.8985, 0.7368], ["O", 0.4247, 0.5565, 0.8837], ["O", 0.9883, 0.1665, 0.2781], ["O", 0.4714, 0.8912, 0.8419], ["Sc", 0.2385, 0.1787, 0.8038], ["Sc", 0.9329, 0.9791, 0.6795], ["O", 0.0439, 0.2594, 0.5197], ["O", 0.303, 0.3983, 0.2502], ["O", 0.1855, 0.2147, 0.3596], ["Sc", 0.5227, 0.5553, 0.4232], ["Sc", 0.6893, 0.3881, 0.4181], ["O", 0.7233, 0.9232, 0.6356], ["Sc", 0.1631, 0.8831, 0.4141], ["Sc", 0.3378, 0.2154, 0.4093], ["Sc", 0.1016, 0.6169, 0.5304], ["O", 0.1931, 0.0501, 0.4719], ["Sc", 0.4848, 0.0846, 0.2951], ["Sc", 0.0345, 0.0646, 0.5142], ["O", 0.073, 0.4783, 0.4628], ["O", 0.8627, 0.5787, 0.5756], ["O", 0.9973, 0.8603, 0.3691], ["Sc", 0.8291, 0.6901, 0.5143], ["Sc", 0.3699, 0.6671, 0.84], ["O", 0.9675, 0.3124, 0.369], ["O", 0.6638, 0.7434, 0.3818], ["O", 0.9986, 0.7364, 0.7876], ["Sc", 0.7322, 0.3684, 0.7675], ["H", 0.8422, 0.8505, 0.2444], ["H", 0.4333, 0.6511, 0.2413], ["H", 0.2697, 0.3426, 0.2143], ["H", 0.2993, 0.8542, 0.2306], ["H", 0.519, 0.9405, 0.8775], ["H", 0.3832, 0.2896, 0.9059], ["H", 0.5378, 0.2311, 0.8523], ["H", 0.1938, 0.7575, 0.8812]]}, "structure_after_r2scan": {"lattice_angstrom": [[11.0, 0.0, 0.0], [-5.5, 9.526, 0.0], [0.0, 0.0, 22.544]], "sites_fractional": [["Mo", 0.162, 0.5422, 0.0648], ["S", 0.8275, 0.2074, 0.9955], ["S", 0.8296, 0.2075, 0.1344], ["Mo", 0.3291, 0.8754, 0.0664], ["S", 0.995, 0.5414, 0.9956], ["S", 0.9958, 0.5414, 0.1346], ["Mo", 0.1608, 0.0408, 0.0661], ["S", 0.8279, 0.7074, 0.9963], ["S", 0.8302, 0.7096, 0.1351], ["Mo", 0.3281, 0.3754, 0.0663], ["S", 0.9954, 0.0405, 0.9957], ["S", 0.9944, 0.0421, 0.1348], ["Mo", 0.4958, 0.7082, 0.0662], ["S", 0.163, 0.3756, 0.9955], ["S", 0.1582, 0.3746, 0.1336], ["Mo", 0.4961, 0.2091, 0.0668], ["S", 0.1626, 0.875, 0.9967], ["S", 0.1608, 0.8739, 0.1352], ["Mo", 0.6628, 0.5418, 0.0666], ["S", 0.3285, 0.2076, 0.9981], ["S", 0.327, 0.2076, 0.1355], ["Mo", 0.8287, 0.8749, 0.0654], ["S", 0.4964, 0.5415, 0.9975], ["S", 0.4959, 0.5414, 0.1358], ["Mo", 0.6623, 0.0417, 0.0658], ["S", 0.3308, 0.7102, 0.9967], ["S", 0.328, 0.7072, 0.1353], ["Mo", 0.8296, 0.3745, 0.0655], ["S", 0.4952, 0.0425, 0.9971], ["S", 0.4963, 0.0426, 0.1358], ["Mo", 0.9953, 0.7076, 0.0654], ["S", 0.6617, 0.3751, 0.9969], ["S", 0.6654, 0.3761, 0.1354], ["Mo", 0.9945, 0.2075, 0.0644], ["S", 0.6612, 0.8743, 0.9964], ["S", 0.663, 0.8755, 0.1354], ["O", 0.4703, 0.6823, 0.2834], ["O", 0.9616, 0.1036, 0.4383], ["Sc", 0.5296, 0.0872, 0.423], ["O", 0.5198, 0.2913, 0.2627], ["O", 0.8132, 0.3834, 0.4732], ["Sc", 0.8144, 0.1943, 0.3004], ["O", 0.7874, 0.8869, 0.7387], ["Sc", 0.2858, 0.9886, 0.5426], ["Sc", 0.04, 0.5396, 0.3756], ["O", 0.9168, 0.4404, 0.7831], ["O", 0.134, 0.1179, 0.7191], ["Sc", 0.9162, 0.2693, 0.4513], ["Sc", 0.7503, 0.9384, 0.4458], ["O", 0.6989, 0.5845, 0.2755], ["Sc", 0.6393, 0.014, 0.5576], ["O", 0.6218, 0.0324, 0.2717], ["Sc", 0.8132, 0.707, 0.3481], ["O", 0.3691, 0.9406, 0.475], ["O", 0.5834, 0.2559, 0.8246], ["O", 0.0735, 0.2415, 0.8216], ["O", 0.157, 0.7493, 0.7098], ["O", 0.2047, 0.562, 0.7791], ["Sc", 0.7371, 0.4178, 0.2786], ["Sc", 0.6555, 0.5251, 0.6339], ["O", 0.6101, 0.347, 0.5812], ["O", 0.3672, 0.5935, 0.4218], ["Sc", 0.4734, 0.6529, 0.5761], ["Sc", 0.248, 0.2677, 0.652], ["Sc", 0.4807, 0.196, 0.6431], ["O", 0.8073, 0.5616, 0.6959], ["O", 0.2089, 0.7412, 0.3908], ["O", 0.1672, 0.5524, 0.308], ["O", 0.1806, 0.8092, 0.5921], ["O", 0.3193, 0.8926, 0.2669], ["O", 0.2807, 0.0549, 0.8041], ["Sc", 0.324, 0.5499, 0.7158], ["O", 0.5697, 0.8288, 0.5095], ["O", 0.3969, 0.7099, 0.6519], ["O", 0.3452, 0.4001, 0.7607], ["O", 0.3146, 0.1642, 0.5851], ["O", 0.4722, 0.0193, 0.5938], ["O", 0.8467, 0.3487, 0.2469], ["Sc", 0.3956, 0.7727, 0.4536], ["O", 0.8587, 0.5355, 0.3502], ["O", 0.495, 0.8882, 0.3772], ["Sc", 0.6399, 0.8795, 0.3159], ["O", 0.784, 0.2195, 0.5961], ["O", 0.398, 0.3326, 0.8672], ["Sc", 0.0361, 0.343, 0.7645], ["O", 0.6563, 0.2382, 0.3523], ["O", 0.0442, 0.7585, 0.4834], ["O", 0.2977, 0.6521, 0.5297], ["Sc", 0.4424, 0.3504, 0.5366], ["O", 0.7064, 0.0959, 0.473], ["Sc", 0.9971, 0.6877, 0.6462], ["O", 0.515, 0.2528, 0.4598], ["O", 0.6074, 0.6694, 0.645], ["O", 0.0481, 0.1388, 0.6078], ["Sc", 0.2324, 0.4557, 0.4929], ["O", 0.1552, 0.3866, 0.6775], ["Sc", 0.3214, 0.7426, 0.3202], ["Sc", 0.072, 0.6434, 0.7901], ["Sc", 0.4925, 0.5266, 0.8228], ["Sc", 0.4656, 0.0753, 0.7762], ["O", 0.5299, 0.9573, 0.7175], ["O", 0.6829, 0.5587, 0.7982], ["O", 0.1991, 0.7333, 0.8615], ["Sc", 0.0039, 0.3054, 0.6128], ["Sc", 0.1371, 0.3514, 0.3062], ["Sc", 0.8248, 0.7294, 0.7513], ["Sc", 0.3419, 0.8594, 0.6588], ["O", 0.7452, 0.6032, 0.4336], ["O", 0.4889, 0.6853, 0.7683], ["O", 0.8234, 0.872, 0.2884], ["O", 0.0055, 0.4977, 0.5944], ["O", 0.3242, 0.4344, 0.5761], ["O", 0.5795, 0.5697, 0.5261], ["O", 0.3621, 0.0659, 0.3685], ["Sc", 0.4961, 0.4587, 0.2842], ["O", 0.6266, 0.2392, 0.7107], ["O", 0.5113, 0.424, 0.3705], ["O", 0.9739, 0.8477, 0.6757], ["O", 0.7869, 0.036, 0.3625], ["O", 0.8639, 0.9009, 0.5125], ["Sc", 0.7112, 0.1241, 0.68], ["Sc", 0.8012, 0.3966, 0.5591], ["O", 0.3416, 0.0317, 0.695], ["Sc", 0.6001, 0.817, 0.6997], ["Sc", 0.9844, 0.0549, 0.3474], ["O", 0.4621, 0.3639, 0.6635], ["O", 0.3419, 0.3634, 0.4658], ["O", 0.9052, 0.1945, 0.7015], ["Sc", 0.1506, 0.9416, 0.7374], ["O", 0.4367, 0.6205, 0.8823], ["O", 0.9832, 0.1758, 0.2765], ["O", 0.4856, 0.9442, 0.8388], ["Sc", 0.2328, 0.219, 0.8046], ["Sc", 0.9346, 0.0158, 0.6789], ["O", 0.0426, 0.2849, 0.5223], ["O", 0.3012, 0.3917, 0.2477], ["O", 0.1853, 0.2252, 0.3552], ["Sc", 0.5354, 0.5723, 0.433], ["Sc", 0.6925, 0.4029, 0.4134], ["O", 0.7117, 0.9644, 0.6315], ["Sc", 0.1676, 0.895, 0.4154], ["Sc", 0.3379, 0.2285, 0.4053], ["Sc", 0.1089, 0.6392, 0.5281], ["O", 0.1978, 0.0587, 0.474], ["Sc", 0.4837, 0.1006, 0.2911], ["Sc", 0.0453, 0.0909, 0.5149], ["O", 0.0811, 0.497, 0.4596], ["O", 0.8435, 0.6076, 0.5781], ["O", 0.0031, 0.8787, 0.3697], ["Sc", 0.844, 0.7129, 0.5057], ["Sc", 0.3794, 0.7226, 0.8353], ["O", 0.968, 0.329, 0.3662], ["O", 0.6695, 0.7634, 0.3887], ["O", 0.0, 0.7813, 0.7918], ["Sc", 0.7249, 0.4091, 0.7676], ["H", 0.8378, 0.8571, 0.2476], ["H", 0.447, 0.6696, 0.2416], ["H", 0.2742, 0.3078, 0.2246], ["H", 0.2577, 0.8738, 0.2334], ["H", 0.5151, 0.9903, 0.8768], ["H", 0.376, 0.3332, 0.9085], ["H", 0.5263, 0.2776, 0.8511], ["H", 0.2093, 0.8225, 0.8728]]}, "definitions": "The barrier for holes is the channel's valence edge less the insulator's, and that for electrons is the insulator's conduction edge less the channel's. By our own rule, the glass's valence edge passes over one filled level for every 20 anions, which in oxides usually puts it 0.2 to 0.7 eV under the highest, and with nitrogen can put it further. Its conduction edge passes over up to as many empty levels that are spread over fewer than ten atoms.", "run_times": ["r²SCAN and HSE06 on the channel in our DFT code, 2 runs (3 to 12 atoms): 8 to 30 s each on 16 vCPUs (AMD EPYC, Intel Xeon).", "melt, quench and vibrations of the glass with PET-MAD, 6 runs (105 atoms): 959 to 2,937 s each on 4 vCPUs (AMD EPYC, Intel Xeon).", "r²SCAN relaxation of the glass in our DFT code, 6 runs (105 atoms): 75 to 466 s each on 16 vCPUs (AMD EPYC, Intel Xeon).", "levels of the glass in our DFT code, once with HSE06 and twice with dielectric-dependent PBE0, 6 runs (105 atoms): 253 to 497 s each on 16 vCPUs (AMD EPYC).", "melt and quench of the film with PET-MAD, 16 runs (127 atoms): 1,315 to 2,535 s each on 4 vCPUs (AMD EPYC, Intel Xeon).", "relaxation of the sheet on the film with PET-MAD and D3, 16 runs (163 atoms): 254 to 570 s each on 4 vCPUs (AMD EPYC, Intel Xeon).", "r²SCAN+rVV10 relaxation of the stack in our DFT code, 16 runs (163 atoms): 51 to 267 s each on 16 vCPUs (AMD EPYC, Intel Xeon)."]}